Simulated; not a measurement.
{"material": "amorphous Hf₀.₆Ta₀.₄O₂.₂ on 4H-SiC", "family": "amorphous insulators on GaN and silicon carbide", "design": {"channel": "4H-SiC", "host": "Hf", "guest": "Ta", "share": 0.4, "nitrogen": 0}, "what": "one periodic stack of amorphous Hf₀.₆Ta₀.₄O₂.₂ and 4H-SiC(0001), with two interfaces", "formula": "Hf18Ta12C120H24O78Si120", "method": "Quenched from the melt with the learned potential PET-MAD, and partly relaxed in r²SCAN with the channel's inner planes held. The barriers use this stack's line-up, HSE06 edges for the channel, and dielectric-dependent PBE0 edges for the vibrating glass. The channel is two mirrored halves, whose backs are capped with hydrogen and face each other across a gap.", "check_against_measurements": {"summary": "Barriers for holes were compared with 18 photoemission values from three groups, mostly of simple oxides on GaN. A change of insulator within one group's values was 0.63 eV off, against 1.03 eV for predicting no change, but among the metal oxides alone it was hardly better than predicting no change. Barriers for electrons failed the same check (1.6 eV off, no better than no change), and oxynitrides, the interface's own dipole and the other properties are unchecked.", "properties": {"barrier for holes": {"bar": "missed, with an error in a change of 0.63 eV, where 0.5 was allowed and predicting no change gives 1.03", "least_change_taken_as_resolved": "0.65 eV"}}, "failed": {"barrier for electrons": "an error in a change of 1.63 eV, against a bar of 0.50 and 1.60 for predicting no change"}}, "known_limit": "Against 12 measured cases on GaN and SiC, ten of this method's conduction edges were within about 0.8 eV, as often high as low. MgO's was about 3 eV too low, and that of an oxide of Al and Ti 1.5 eV too high. So a change in the barrier for electrons between insulators was no better than predicting none.", "caveats": ["By our own rule, a cell is partly crystallised if its cations' strongest Bragg peak is over half a perfect crystal's. Glassy ones have 0.15 to 0.4 of it, and some lie between.", "The hybrid's gaps of these glasses can miss those of real films by about 2 eV either way. Silica's is 9.9 eV against a measured 8.9 (Afanas'ev and Stesmans, 2000), and MgO's barriers on GaN are 2.3 eV for holes and 0.1 for electrons, against a measured 1.2 and 2.8 (Supardan and colleagues, 2019)."], "against_photoemission": "This very pair wasn't compared. In the check's HfO₂ on 4H-SiC, the insulator's conduction edge over the channel's valence edge is 0.23 eV above one group's measured value, and the barrier for holes is 0.57 eV above one group's measured value. This design may miss by another amount.", "quench_ps": 14.1, "partly_crystallised": false, "strongest_bragg_peak_of_the_cations": 0.373, "barriers_ev": {"electrons": 0.764, "holes": 2.008}, "r2scan_gap_at_one_k_point_ev": 2.835, "largest_force_left_ev_angstrom": 0.12, "structure_from_learned_potential": {"lattice_angstrom": [[9.228, 5.328, 0.0], [-9.228, 5.328, 0.0], [0.0, 0.0, 44.188]], "sites_fractional": [["Si", 0.0043, 0.5075, 0.62], ["Si", 0.1728, 0.8466, 0.6231], ["Si", 0.0032, 0.0024, 0.6202], ["Si", 0.1659, 0.3392, 0.6186], ["Si", 0.3416, 0.6725, 0.6194], ["Si", 0.3352, 0.1772, 0.6207], ["Si", 0.5041, 0.505, 0.6196], ["Si", 0.6729, 0.8385, 0.6202], ["Si", 0.5074, 0.0037, 0.6193], ["Si", 0.6653, 0.3328, 0.6207], ["Si", 0.8365, 0.6755, 0.6203], ["Si", 0.8389, 0.1756, 0.6212], ["C", 0.1717, 0.6757, 0.6079], ["C", 0.3398, 0.009, 0.6075], ["C", 0.1671, 0.1712, 0.6059], ["C", 0.3353, 0.5026, 0.6052], ["C", 0.5065, 0.8386, 0.6051], ["C", 0.503, 0.3376, 0.6059], ["C", 0.6692, 0.6715, 0.6055], ["C", 0.8379, 0.0072, 0.6069], ["C", 0.6718, 0.1711, 0.6059], ["C", 0.8338, 0.5036, 0.6078], ["C", 0.0051, 0.8379, 0.6058], ["C", 0.001, 0.3398, 0.6054], ["Si", 0.1673, 0.6687, 0.564], ["Si", 0.3341, 0.0015, 0.5639], ["Si", 0.1666, 0.1671, 0.5632], ["Si", 0.3336, 0.5003, 0.5629], ["Si", 0.5013, 0.8342, 0.5629], ["Si", 0.5004, 0.3336, 0.5632], ["Si", 0.6669, 0.6676, 0.5631], ["Si", 0.834, 0.0013, 0.5636], ["Si", 0.6676, 0.1673, 0.5632], ["Si", 0.8331, 0.5004, 0.5638], ["Si", 0.0012, 0.834, 0.5634], ["Si", 0.9998, 0.3341, 0.5629], ["C", 0.1667, 0.5, 0.5491], ["C", 0.3333, 0.8333, 0.5491], ["C", 0.1667, 1.0, 0.5491], ["C", 0.3333, 0.3333, 0.5491], ["C", 0.5, 0.6667, 0.5491], ["C", 0.5, 0.1667, 0.5491], ["C", 0.6667, 0.5, 0.5491], ["C", 0.8333, 0.8333, 0.5491], ["C", 0.6667, 1.0, 0.5491], ["C", 0.8333, 0.3333, 0.5491], ["C", 0.0, 0.6667, 0.5491], ["C", 0.0, 0.1667, 0.5491], ["Si", 0.1667, 0.5, 0.5062], ["Si", 0.3333, 0.8333, 0.5062], ["Si", 0.1667, 1.0, 0.5062], ["Si", 0.3333, 0.3333, 0.5062], ["Si", 0.5, 0.6667, 0.5062], ["Si", 0.5, 0.1667, 0.5062], ["Si", 0.6667, 0.5, 0.5062], ["Si", 0.8333, 0.8333, 0.5062], ["Si", 0.6667, 1.0, 0.5062], ["Si", 0.8333, 0.3333, 0.5062], ["Si", 0.0, 0.6667, 0.5062], ["Si", 0.0, 0.1667, 0.5062], ["C", 0.1667, 0.6667, 0.4919], ["C", 0.3333, 0.0, 0.4919], ["C", 0.1667, 0.1667, 0.4919], ["C", 0.3333, 0.5, 0.4919], ["C", 0.5, 0.8333, 0.4919], ["C", 0.5, 0.3333, 0.4919], ["C", 0.6667, 0.6667, 0.4919], ["C", 0.8333, 0.0, 0.4919], ["C", 0.6667, 0.1667, 0.4919], ["C", 0.8333, 0.5, 0.4919], ["C", 0.0, 0.8333, 0.4919], ["C", 0.0, 0.3333, 0.4919], ["Si", 0.1667, 0.6667, 0.4492], ["Si", 0.3333, 0.0, 0.4492], ["Si", 0.1667, 0.1667, 0.4492], ["Si", 0.3333, 0.5, 0.4492], ["Si", 0.5, 0.8333, 0.4492], ["Si", 0.5, 0.3333, 0.4492], ["Si", 0.6667, 0.6667, 0.4492], ["Si", 0.8333, 0.0, 0.4492], ["Si", 0.6667, 0.1667, 0.4492], ["Si", 0.8333, 0.5, 0.4492], ["Si", 0.0, 0.8333, 0.4492], ["Si", 0.0, 0.3333, 0.4492], ["C", 1.0, 0.5, 0.4351], ["C", 0.1667, 0.8333, 0.4351], ["C", 0.0, 0.0, 0.4351], ["C", 0.1667, 0.3333, 0.4351], ["C", 0.3333, 0.6667, 0.4351], ["C", 0.3333, 0.1667, 0.4351], ["C", 0.5, 0.5, 0.4351], ["C", 0.6667, 0.8333, 0.4351], ["C", 0.5, 1.0, 0.4351], ["C", 0.6667, 0.3333, 0.4351], ["C", 0.8333, 0.6667, 0.4351], ["C", 0.8333, 0.1667, 0.4351], ["Si", 1.0, 0.5, 0.3923], ["Si", 0.1667, 0.8333, 0.3923], ["Si", 0.0, 0.0, 0.3923], ["Si", 0.1667, 0.3333, 0.3923], ["Si", 0.3333, 0.6667, 0.3923], ["Si", 0.3333, 0.1667, 0.3923], ["Si", 0.5, 0.5, 0.3923], ["Si", 0.6667, 0.8333, 0.3923], ["Si", 0.5, 1.0, 0.3923], ["Si", 0.6667, 0.3333, 0.3923], ["Si", 0.8333, 0.6667, 0.3923], ["Si", 0.8333, 0.1667, 0.3923], ["C", 0.1667, 0.6667, 0.378], ["C", 0.3333, 0.0, 0.378], ["C", 0.1667, 0.1667, 0.378], ["C", 0.3333, 0.5, 0.378], ["C", 0.5, 0.8333, 0.378], ["C", 0.5, 0.3333, 0.378], ["C", 0.6667, 0.6667, 0.378], ["C", 0.8333, 0.0, 0.378], ["C", 0.6667, 0.1667, 0.378], ["C", 0.8333, 0.5, 0.378], ["C", 0.0, 0.8333, 0.378], ["C", 0.0, 0.3333, 0.378], ["H", 0.1667, 0.6667, 0.3538], ["H", 0.3333, 0.0, 0.3538], ["H", 0.1667, 0.1667, 0.3538], ["H", 0.3333, 0.5, 0.3538], ["H", 0.5, 0.8333, 0.3538], ["H", 0.5, 0.3333, 0.3538], ["H", 0.6667, 0.6667, 0.3538], ["H", 0.8333, 0.0, 0.3538], ["H", 0.6667, 0.1667, 0.3538], ["H", 0.8333, 0.5, 0.3538], ["H", 0.0, 0.8333, 0.3538], ["H", 0.0, 0.3333, 0.3538], ["Si", 0.9938, 0.501, 0.9995], ["Si", 0.1609, 0.8357, 0.9989], ["Si", 0.9946, 0.9986, 0.0005], ["Si", 0.1588, 0.3331, 0.9996], ["Si", 0.3237, 0.6595, 0.9971], ["Si", 0.3295, 0.1694, 0.0001], ["Si", 0.4991, 0.5022, 0.9993], ["Si", 0.665, 0.83, 0.9995], ["Si", 0.4974, 0.9998, 0.9998], ["Si", 0.6587, 0.3332, 0.0008], ["Si", 0.8318, 0.6685, 0.0013], ["Si", 0.8267, 0.1651, 0.0002], ["C", 0.1626, 0.6682, 0.0129], ["C", 0.3298, 0.0004, 0.0133], ["C", 0.1619, 0.167, 0.0136], ["C", 0.3292, 0.4986, 0.0132], ["C", 0.4946, 0.8293, 0.0116], ["C", 0.4942, 0.3341, 0.0147], ["C", 0.6648, 0.6666, 0.0149], ["C", 0.8289, 0.999, 0.0145], ["C", 0.6617, 0.1665, 0.0145], ["C", 0.8285, 0.4992, 0.0141], ["C", 0.9977, 0.8346, 0.015], ["C", 0.9938, 0.3341, 0.0139], ["Si", 0.1663, 0.6671, 0.0563], ["Si", 0.3327, 0.9999, 0.0566], ["Si", 0.1661, 0.1671, 0.0568], ["Si", 0.3327, 0.4999, 0.0563], ["Si", 0.4987, 0.8321, 0.056], ["Si", 0.4988, 0.3335, 0.0571], ["Si", 0.6664, 0.6668, 0.0571], ["Si", 0.8325, 0.9996, 0.057], ["Si", 0.6658, 0.1665, 0.0571], ["Si", 0.8327, 0.4997, 0.057], ["Si", 0.9998, 0.8336, 0.0573], ["Si", 0.999, 0.3337, 0.0568], ["C", 0.1667, 0.5, 0.0711], ["C", 0.3333, 0.8333, 0.0711], ["C", 0.1667, 1.0, 0.0711], ["C", 0.3333, 0.3333, 0.0711], ["C", 0.5, 0.6667, 0.0711], ["C", 0.5, 0.1667, 0.0711], ["C", 0.6667, 0.5, 0.0711], ["C", 0.8333, 0.8333, 0.0711], ["C", 0.6667, 1.0, 0.0711], ["C", 0.8333, 0.3333, 0.0711], ["C", 0.0, 0.6667, 0.0711], ["C", 0.0, 0.1667, 0.0711], ["Si", 0.1667, 0.5, 0.114], ["Si", 0.3333, 0.8333, 0.114], ["Si", 0.1667, 1.0, 0.114], ["Si", 0.3333, 0.3333, 0.114], ["Si", 0.5, 0.6667, 0.114], ["Si", 0.5, 0.1667, 0.114], ["Si", 0.6667, 0.5, 0.114], ["Si", 0.8333, 0.8333, 0.114], ["Si", 0.6667, 1.0, 0.114], ["Si", 0.8333, 0.3333, 0.114], ["Si", 0.0, 0.6667, 0.114], ["Si", 0.0, 0.1667, 0.114], ["C", 0.1667, 0.6667, 0.1282], ["C", 0.3333, 0.0, 0.1282], ["C", 0.1667, 0.1667, 0.1282], ["C", 0.3333, 0.5, 0.1282], ["C", 0.5, 0.8333, 0.1282], ["C", 0.5, 0.3333, 0.1282], ["C", 0.6667, 0.6667, 0.1282], ["C", 0.8333, 0.0, 0.1282], ["C", 0.6667, 0.1667, 0.1282], ["C", 0.8333, 0.5, 0.1282], ["C", 0.0, 0.8333, 0.1282], ["C", 0.0, 0.3333, 0.1282], ["Si", 0.1667, 0.6667, 0.171], ["Si", 0.3333, 0.0, 0.171], ["Si", 0.1667, 0.1667, 0.171], ["Si", 0.3333, 0.5, 0.171], ["Si", 0.5, 0.8333, 0.171], ["Si", 0.5, 0.3333, 0.171], ["Si", 0.6667, 0.6667, 0.171], ["Si", 0.8333, 0.0, 0.171], ["Si", 0.6667, 0.1667, 0.171], ["Si", 0.8333, 0.5, 0.171], ["Si", 0.0, 0.8333, 0.171], ["Si", 0.0, 0.3333, 0.171], ["C", 1.0, 0.5, 0.1851], ["C", 0.1667, 0.8333, 0.1851], ["C", 0.0, 0.0, 0.1851], ["C", 0.1667, 0.3333, 0.1851], ["C", 0.3333, 0.6667, 0.1851], ["C", 0.3333, 0.1667, 0.1851], ["C", 0.5, 0.5, 0.1851], ["C", 0.6667, 0.8333, 0.1851], ["C", 0.5, 1.0, 0.1851], ["C", 0.6667, 0.3333, 0.1851], ["C", 0.8333, 0.6667, 0.1851], ["C", 0.8333, 0.1667, 0.1851], ["Si", 1.0, 0.5, 0.2279], ["Si", 0.1667, 0.8333, 0.2279], ["Si", 0.0, 0.0, 0.2279], ["Si", 0.1667, 0.3333, 0.2279], ["Si", 0.3333, 0.6667, 0.2279], ["Si", 0.3333, 0.1667, 0.2279], ["Si", 0.5, 0.5, 0.2279], ["Si", 0.6667, 0.8333, 0.2279], ["Si", 0.5, 1.0, 0.2279], ["Si", 0.6667, 0.3333, 0.2279], ["Si", 0.8333, 0.6667, 0.2279], ["Si", 0.8333, 0.1667, 0.2279], ["C", 0.1667, 0.6667, 0.2422], ["C", 0.3333, 0.0, 0.2422], ["C", 0.1667, 0.1667, 0.2422], ["C", 0.3333, 0.5, 0.2422], ["C", 0.5, 0.8333, 0.2422], ["C", 0.5, 0.3333, 0.2422], ["C", 0.6667, 0.6667, 0.2422], ["C", 0.8333, 0.0, 0.2422], ["C", 0.6667, 0.1667, 0.2422], ["C", 0.8333, 0.5, 0.2422], ["C", 0.0, 0.8333, 0.2422], ["C", 0.0, 0.3333, 0.2422], ["H", 0.1667, 0.6667, 0.2664], ["H", 0.3333, 0.0, 0.2664], ["H", 0.1667, 0.1667, 0.2664], ["H", 0.3333, 0.5, 0.2664], ["H", 0.5, 0.8333, 0.2664], ["H", 0.5, 0.3333, 0.2664], ["H", 0.6667, 0.6667, 0.2664], ["H", 0.8333, 0.0, 0.2664], ["H", 0.6667, 0.1667, 0.2664], ["H", 0.8333, 0.5, 0.2664], ["H", 0.0, 0.8333, 0.2664], ["H", 0.0, 0.3333, 0.2664], ["O", 0.8251, 0.58, 0.9132], ["O", 0.5038, 0.0138, 0.9621], ["O", 0.801, 0.2762, 0.7097], ["Ta", 0.9867, 0.3665, 0.6873], ["O", 0.69, 0.7076, 0.8511], ["O", 0.8364, 0.6969, 0.6565], ["O", 0.41, 0.5823, 0.707], ["O", 0.3294, 0.1672, 0.9624], ["O", 0.4991, 0.4958, 0.6562], ["O", 0.3488, 0.0669, 0.9138], ["O", 0.928, 0.1764, 0.8522], ["Hf", 0.204, 0.0375, 0.6905], ["O", 0.9663, 0.2177, 0.7572], ["O", 0.904, 0.7133, 0.7121], ["Ta", 0.2971, 0.2383, 0.818], ["O", 0.5854, 0.9878, 0.7131], ["Hf", 0.2541, 0.5928, 0.7344], ["Hf", 0.1276, 0.9218, 0.8605], ["O", 0.3214, 0.1978, 0.6576], ["O", 0.4504, 0.0328, 0.7742], ["O", 0.0302, 0.5134, 0.7211], ["O", 0.8593, 0.4354, 0.8579], ["Hf", 0.1739, 0.2647, 0.7526], ["O", 0.5444, 0.4956, 0.8991], ["Ta", 0.8641, 0.8343, 0.6888], ["Ta", 0.6153, 0.1524, 0.6875], ["O", 0.3667, 0.2842, 0.7767], ["O", 0.2686, 0.0588, 0.828], ["O", 0.2689, 0.8522, 0.8689], ["Ta", 0.149, 0.4769, 0.9331], ["O", 0.9964, 0.5141, 0.9617], ["O", 0.2655, 0.3585, 0.847], ["Hf", 0.7703, 0.9132, 0.8661], ["O", 0.7736, 0.5402, 0.8088], ["O", 0.0556, 0.85, 0.9064], ["Ta", 0.6459, 0.7579, 0.7577], ["O", 0.9717, 0.5473, 0.7748], ["O", 0.1114, 0.1781, 0.7978], ["Ta", 0.9423, 0.5224, 0.8217], ["O", 0.7184, 0.1172, 0.7798], ["Hf", 0.1047, 0.2583, 0.8809], ["O", 0.4281, 0.6736, 0.8667], ["Ta", 0.9998, 0.6751, 0.9324], ["O", 0.6476, 0.2337, 0.9078], ["O", 0.4147, 0.84, 0.8161], ["O", 0.009, 0.1039, 0.9145], ["Hf", 0.8585, 0.3406, 0.759], ["O", 0.3306, 0.777, 0.7056], ["O", 0.1837, 0.8825, 0.6595], ["O", 0.3704, 0.6796, 0.655], ["O", 0.7297, 0.0365, 0.8965], ["O", 0.848, 0.1999, 0.6591], ["Hf", 0.6736, 0.6266, 0.9314], ["O", 0.5195, 0.5181, 0.963], ["O", 0.143, 0.572, 0.832], ["Ta", 0.5695, 0.0374, 0.8093], ["O", 0.685, 0.8416, 0.6576], ["O", 0.2365, 0.7497, 0.7583], ["O", 0.4835, 0.7772, 0.753], ["O", 0.6458, 0.2982, 0.6577], ["Hf", 0.5891, 0.4473, 0.7803], ["Hf", 0.7868, 0.2428, 0.8771], ["Hf", 0.8392, 0.7586, 0.8123], ["O", 0.2944, 0.6287, 0.9603], ["O", 0.9091, 0.3323, 0.8055], ["O", 0.9928, 0.9969, 0.9633], ["O", 0.9449, 0.9376, 0.8423], ["O", 0.806, 0.9121, 0.7801], ["O", 0.005, 0.7305, 0.8352], ["O", 0.6967, 0.9696, 0.8276], ["Hf", 0.816, 0.004, 0.9357], ["O", 0.6769, 0.344, 0.761], ["Hf", 0.8938, 0.1223, 0.8023], ["O", 0.0045, 0.9933, 0.6572], ["Hf", 0.4965, 0.5288, 0.8599], ["O", 0.9694, 0.8021, 0.7769], ["O", 0.2084, 0.9271, 0.7287], ["Hf", 0.5142, 0.7881, 0.6883], ["O", 0.007, 0.5004, 0.6579], ["O", 0.8155, 0.1502, 0.9635], ["O", 0.2528, 0.4357, 0.9052], ["O", 0.145, 0.373, 0.7103], ["Hf", 0.1572, 0.0412, 0.9291], ["Hf", 0.0343, 0.7239, 0.7462], ["O", 0.6205, 0.6554, 0.7957], ["O", 0.5315, 0.001, 0.6567], ["Ta", 0.3898, 0.9301, 0.7373], ["O", 0.8424, 0.6718, 0.9641], ["O", 0.1542, 0.3466, 0.6562], ["O", 0.7582, 0.8174, 0.9079], ["O", 0.1406, 0.3375, 0.9628], ["O", 0.7056, 0.8158, 0.7137], ["O", 0.6137, 0.573, 0.7444], ["O", 0.4977, 0.3881, 0.8264], ["O", 0.6804, 0.8255, 0.9624], ["O", 0.2804, 0.2381, 0.7148], ["O", 0.6203, 0.1649, 0.8408], ["Ta", 0.5108, 0.1633, 0.9379], ["Ta", 0.3068, 0.7273, 0.848], ["O", 0.1847, 0.1163, 0.8813], ["O", 0.4413, 0.1099, 0.7061], ["O", 0.1429, 0.8411, 0.9613], ["O", 0.2585, 0.4633, 0.7654], ["O", 0.6357, 0.3255, 0.9642], ["Hf", 0.3296, 0.3926, 0.6837], ["O", 0.9775, 0.3329, 0.9044], ["O", 0.1223, 0.6248, 0.9118], ["O", 0.0147, 0.9934, 0.7105]]}, "structure_after_r2scan": {"lattice_angstrom": [[9.228, 5.328, 0.0], [-9.228, 5.328, 0.0], [0.0, 0.0, 44.188]], "sites_fractional": [["Si", 0.0031, 0.5031, 0.62], ["Si", 0.1715, 0.8406, 0.6228], ["Si", 0.0018, 0.9975, 0.6207], ["Si", 0.1652, 0.3362, 0.6188], ["Si", 0.341, 0.6692, 0.6199], ["Si", 0.3338, 0.1722, 0.6209], ["Si", 0.5018, 0.5006, 0.6201], ["Si", 0.672, 0.8347, 0.6205], ["Si", 0.5065, 0.0002, 0.6192], ["Si", 0.6646, 0.3285, 0.6215], ["Si", 0.835, 0.67, 0.6199], ["Si", 0.8374, 0.1713, 0.6214], ["C", 0.1711, 0.6715, 0.6079], ["C", 0.3385, 0.005, 0.6075], ["C", 0.166, 0.1678, 0.6064], ["C", 0.3343, 0.4998, 0.6055], ["C", 0.5054, 0.8352, 0.6053], ["C", 0.5022, 0.3339, 0.6065], ["C", 0.6675, 0.6674, 0.6058], ["C", 0.8371, 0.0035, 0.6072], ["C", 0.6707, 0.168, 0.6059], ["C", 0.8327, 0.4993, 0.6078], ["C", 0.0038, 0.8339, 0.6058], ["C", 0.0003, 0.3358, 0.6055], ["Si", 0.1673, 0.668, 0.5641], ["Si", 0.3341, 0.0009, 0.5639], ["Si", 0.1663, 0.1665, 0.5634], ["Si", 0.3334, 0.4998, 0.5631], ["Si", 0.5012, 0.8335, 0.563], ["Si", 0.5004, 0.3331, 0.5635], ["Si", 0.6664, 0.6667, 0.5633], ["Si", 0.8339, 0.0008, 0.5638], ["Si", 0.6676, 0.167, 0.5633], ["Si", 0.8326, 0.4995, 0.5639], ["Si", 0.001, 0.8333, 0.5634], ["Si", 0.9996, 0.3333, 0.563], ["C", 0.1667, 0.5, 0.5491], ["C", 0.3333, 0.8333, 0.5491], ["C", 0.1667, 1.0, 0.5491], ["C", 0.3333, 0.3333, 0.5491], ["C", 0.5, 0.6667, 0.5491], ["C", 0.5, 0.1667, 0.5491], ["C", 0.6667, 0.5, 0.5491], ["C", 0.8333, 0.8333, 0.5491], ["C", 0.6667, 1.0, 0.5491], ["C", 0.8333, 0.3333, 0.5491], ["C", 0.0, 0.6667, 0.5491], ["C", 0.0, 0.1667, 0.5491], ["Si", 0.1667, 0.5, 0.5062], ["Si", 0.3333, 0.8333, 0.5062], ["Si", 0.1667, 1.0, 0.5062], ["Si", 0.3333, 0.3333, 0.5062], ["Si", 0.5, 0.6667, 0.5062], ["Si", 0.5, 0.1667, 0.5062], ["Si", 0.6667, 0.5, 0.5062], ["Si", 0.8333, 0.8333, 0.5062], ["Si", 0.6667, 1.0, 0.5062], ["Si", 0.8333, 0.3333, 0.5062], ["Si", 0.0, 0.6667, 0.5062], ["Si", 0.0, 0.1667, 0.5062], ["C", 0.1667, 0.6667, 0.4919], ["C", 0.3333, 0.0, 0.4919], ["C", 0.1667, 0.1667, 0.4919], ["C", 0.3333, 0.5, 0.4919], ["C", 0.5, 0.8333, 0.4919], ["C", 0.5, 0.3333, 0.4919], ["C", 0.6667, 0.6667, 0.4919], ["C", 0.8333, 0.0, 0.4919], ["C", 0.6667, 0.1667, 0.4919], ["C", 0.8333, 0.5, 0.4919], ["C", 0.0, 0.8333, 0.4919], ["C", 0.0, 0.3333, 0.4919], ["Si", 0.1667, 0.6667, 0.4492], ["Si", 0.3333, 0.0, 0.4492], ["Si", 0.1667, 0.1667, 0.4492], ["Si", 0.3333, 0.5, 0.4492], ["Si", 0.5, 0.8333, 0.4492], ["Si", 0.5, 0.3333, 0.4492], ["Si", 0.6667, 0.6667, 0.4492], ["Si", 0.8333, 0.0, 0.4492], ["Si", 0.6667, 0.1667, 0.4492], ["Si", 0.8333, 0.5, 0.4492], ["Si", 0.0, 0.8333, 0.4492], ["Si", 0.0, 0.3333, 0.4492], ["C", 1.0, 0.5, 0.4351], ["C", 0.1667, 0.8333, 0.4351], ["C", 0.0, 0.0, 0.4351], ["C", 0.1667, 0.3333, 0.4351], ["C", 0.3333, 0.6667, 0.4351], ["C", 0.3333, 0.1667, 0.4351], ["C", 0.5, 0.5, 0.4351], ["C", 0.6667, 0.8333, 0.4351], ["C", 0.5, 1.0, 0.4351], ["C", 0.6667, 0.3333, 0.4351], ["C", 0.8333, 0.6667, 0.4351], ["C", 0.8333, 0.1667, 0.4351], ["Si", 1.0, 0.5, 0.3923], ["Si", 0.1667, 0.8333, 0.3923], ["Si", 0.0, 0.0, 0.3923], ["Si", 0.1667, 0.3333, 0.3923], ["Si", 0.3333, 0.6667, 0.3923], ["Si", 0.3333, 0.1667, 0.3923], ["Si", 0.5, 0.5, 0.3923], ["Si", 0.6667, 0.8333, 0.3923], ["Si", 0.5, 1.0, 0.3923], ["Si", 0.6667, 0.3333, 0.3923], ["Si", 0.8333, 0.6667, 0.3923], ["Si", 0.8333, 0.1667, 0.3923], ["C", 0.1667, 0.6667, 0.378], ["C", 0.3333, 0.0, 0.378], ["C", 0.1667, 0.1667, 0.378], ["C", 0.3333, 0.5, 0.378], ["C", 0.5, 0.8333, 0.378], ["C", 0.5, 0.3333, 0.378], ["C", 0.6667, 0.6667, 0.378], ["C", 0.8333, 0.0, 0.378], ["C", 0.6667, 0.1667, 0.378], ["C", 0.8333, 0.5, 0.378], ["C", 0.0, 0.8333, 0.378], ["C", 0.0, 0.3333, 0.378], ["H", 0.1667, 0.6667, 0.3538], ["H", 0.3333, 0.0, 0.3538], ["H", 0.1667, 0.1667, 0.3538], ["H", 0.3333, 0.5, 0.3538], ["H", 0.5, 0.8333, 0.3538], ["H", 0.5, 0.3333, 0.3538], ["H", 0.6667, 0.6667, 0.3538], ["H", 0.8333, 0.0, 0.3538], ["H", 0.6667, 0.1667, 0.3538], ["H", 0.8333, 0.5, 0.3538], ["H", 0.0, 0.8333, 0.3538], ["H", 0.0, 0.3333, 0.3538], ["Si", 0.9959, 0.4978, 0.9996], ["Si", 0.1621, 0.8317, 0.9998], ["Si", 0.9957, 0.9962, 0.0018], ["Si", 0.162, 0.3301, 0.0], ["Si", 0.3247, 0.6561, 0.9966], ["Si", 0.3308, 0.1663, 0.0012], ["Si", 0.5005, 0.501, 0.9996], ["Si", 0.6672, 0.8315, 0.9993], ["Si", 0.4973, 0.9992, 0.999], ["Si", 0.6606, 0.332, 0.0], ["Si", 0.8331, 0.6661, 0.0009], ["Si", 0.83, 0.1616, 0.9992], ["C", 0.164, 0.6652, 0.013], ["C", 0.3307, 0.9975, 0.0137], ["C", 0.1636, 0.1648, 0.0143], ["C", 0.3311, 0.4969, 0.0134], ["C", 0.495, 0.8288, 0.011], ["C", 0.4966, 0.3327, 0.0146], ["C", 0.6666, 0.6663, 0.0145], ["C", 0.8307, 0.998, 0.015], ["C", 0.6642, 0.1653, 0.0132], ["C", 0.8297, 0.497, 0.0138], ["C", 0.9984, 0.8314, 0.0151], ["C", 0.9957, 0.3314, 0.0136], ["Si", 0.1666, 0.6665, 0.0563], ["Si", 0.3329, 0.9991, 0.0568], ["Si", 0.1663, 0.1668, 0.0571], ["Si", 0.333, 0.4997, 0.0564], ["Si", 0.4986, 0.832, 0.0557], ["Si", 0.4993, 0.3334, 0.0571], ["Si", 0.6669, 0.6669, 0.0569], ["Si", 0.8327, 0.9995, 0.0572], ["Si", 0.6663, 0.1664, 0.0565], ["Si", 0.8325, 0.4991, 0.0568], ["Si", 0.9996, 0.8328, 0.0574], ["Si", 0.9989, 0.333, 0.0566], ["C", 0.1667, 0.5, 0.0711], ["C", 0.3333, 0.8333, 0.0711], ["C", 0.1667, 1.0, 0.0711], ["C", 0.3333, 0.3333, 0.0711], ["C", 0.5, 0.6667, 0.0711], ["C", 0.5, 0.1667, 0.0711], ["C", 0.6667, 0.5, 0.0711], ["C", 0.8333, 0.8333, 0.0711], ["C", 0.6667, 1.0, 0.0711], ["C", 0.8333, 0.3333, 0.0711], ["C", 0.0, 0.6667, 0.0711], ["C", 0.0, 0.1667, 0.0711], ["Si", 0.1667, 0.5, 0.114], ["Si", 0.3333, 0.8333, 0.114], ["Si", 0.1667, 1.0, 0.114], ["Si", 0.3333, 0.3333, 0.114], ["Si", 0.5, 0.6667, 0.114], ["Si", 0.5, 0.1667, 0.114], ["Si", 0.6667, 0.5, 0.114], ["Si", 0.8333, 0.8333, 0.114], ["Si", 0.6667, 1.0, 0.114], ["Si", 0.8333, 0.3333, 0.114], ["Si", 0.0, 0.6667, 0.114], ["Si", 0.0, 0.1667, 0.114], ["C", 0.1667, 0.6667, 0.1282], ["C", 0.3333, 0.0, 0.1282], ["C", 0.1667, 0.1667, 0.1282], ["C", 0.3333, 0.5, 0.1282], ["C", 0.5, 0.8333, 0.1282], ["C", 0.5, 0.3333, 0.1282], ["C", 0.6667, 0.6667, 0.1282], ["C", 0.8333, 0.0, 0.1282], ["C", 0.6667, 0.1667, 0.1282], ["C", 0.8333, 0.5, 0.1282], ["C", 0.0, 0.8333, 0.1282], ["C", 0.0, 0.3333, 0.1282], ["Si", 0.1667, 0.6667, 0.171], ["Si", 0.3333, 0.0, 0.171], ["Si", 0.1667, 0.1667, 0.171], ["Si", 0.3333, 0.5, 0.171], ["Si", 0.5, 0.8333, 0.171], ["Si", 0.5, 0.3333, 0.171], ["Si", 0.6667, 0.6667, 0.171], ["Si", 0.8333, 0.0, 0.171], ["Si", 0.6667, 0.1667, 0.171], ["Si", 0.8333, 0.5, 0.171], ["Si", 0.0, 0.8333, 0.171], ["Si", 0.0, 0.3333, 0.171], ["C", 1.0, 0.5, 0.1851], ["C", 0.1667, 0.8333, 0.1851], ["C", 0.0, 0.0, 0.1851], ["C", 0.1667, 0.3333, 0.1851], ["C", 0.3333, 0.6667, 0.1851], ["C", 0.3333, 0.1667, 0.1851], ["C", 0.5, 0.5, 0.1851], ["C", 0.6667, 0.8333, 0.1851], ["C", 0.5, 1.0, 0.1851], ["C", 0.6667, 0.3333, 0.1851], ["C", 0.8333, 0.6667, 0.1851], ["C", 0.8333, 0.1667, 0.1851], ["Si", 1.0, 0.5, 0.2279], ["Si", 0.1667, 0.8333, 0.2279], ["Si", 0.0, 0.0, 0.2279], ["Si", 0.1667, 0.3333, 0.2279], ["Si", 0.3333, 0.6667, 0.2279], ["Si", 0.3333, 0.1667, 0.2279], ["Si", 0.5, 0.5, 0.2279], ["Si", 0.6667, 0.8333, 0.2279], ["Si", 0.5, 1.0, 0.2279], ["Si", 0.6667, 0.3333, 0.2279], ["Si", 0.8333, 0.6667, 0.2279], ["Si", 0.8333, 0.1667, 0.2279], ["C", 0.1667, 0.6667, 0.2422], ["C", 0.3333, 0.0, 0.2422], ["C", 0.1667, 0.1667, 0.2422], ["C", 0.3333, 0.5, 0.2422], ["C", 0.5, 0.8333, 0.2422], ["C", 0.5, 0.3333, 0.2422], ["C", 0.6667, 0.6667, 0.2422], ["C", 0.8333, 0.0, 0.2422], ["C", 0.6667, 0.1667, 0.2422], ["C", 0.8333, 0.5, 0.2422], ["C", 0.0, 0.8333, 0.2422], ["C", 0.0, 0.3333, 0.2422], ["H", 0.1667, 0.6667, 0.2664], ["H", 0.3333, 0.0, 0.2664], ["H", 0.1667, 0.1667, 0.2664], ["H", 0.3333, 0.5, 0.2664], ["H", 0.5, 0.8333, 0.2664], ["H", 0.5, 0.3333, 0.2664], ["H", 0.6667, 0.6667, 0.2664], ["H", 0.8333, 0.0, 0.2664], ["H", 0.6667, 0.1667, 0.2664], ["H", 0.8333, 0.5, 0.2664], ["H", 0.0, 0.8333, 0.2664], ["H", 0.0, 0.3333, 0.2664], ["O", 0.8317, 0.5556, 0.9132], ["O", 0.4972, 0.0188, 0.9611], ["O", 0.8143, 0.2667, 0.7113], ["Ta", 0.997, 0.365, 0.6874], ["O", 0.695, 0.645, 0.8537], ["O", 0.8328, 0.6848, 0.6562], ["O", 0.4082, 0.5603, 0.7077], ["O", 0.3301, 0.1588, 0.9638], ["O", 0.4917, 0.489, 0.6567], ["O", 0.3482, 0.0921, 0.911], ["O", 0.9415, 0.1708, 0.8515], ["Hf", 0.202, 0.0221, 0.6905], ["O", 0.9669, 0.1803, 0.7608], ["O", 0.912, 0.6989, 0.711], ["Ta", 0.2916, 0.1935, 0.8233], ["O", 0.5909, 0.9736, 0.7131], ["Hf", 0.2617, 0.5724, 0.737], ["Hf", 0.131, 0.8899, 0.8582], ["O", 0.3193, 0.1879, 0.6582], ["O", 0.4561, 0.0034, 0.7744], ["O", 0.0568, 0.5242, 0.7163], ["O", 0.8747, 0.4121, 0.8587], ["Hf", 0.1773, 0.2361, 0.7555], ["O", 0.5391, 0.4423, 0.902], ["Ta", 0.8653, 0.8181, 0.6889], ["Ta", 0.6247, 0.1421, 0.6872], ["O", 0.363, 0.2542, 0.7805], ["O", 0.2827, 0.0123, 0.8256], ["O", 0.277, 0.8258, 0.8701], ["Ta", 0.1534, 0.4592, 0.9323], ["O", 0.9992, 0.5067, 0.9618], ["O", 0.2793, 0.3558, 0.847], ["Hf", 0.7294, 0.8419, 0.867], ["O", 0.7784, 0.4996, 0.8098], ["O", 0.0692, 0.8366, 0.9059], ["Ta", 0.6487, 0.7167, 0.7586], ["O", 0.9769, 0.5052, 0.7722], ["O", 0.1114, 0.1373, 0.8003], ["Ta", 0.95, 0.4895, 0.8212], ["O", 0.7202, 0.0795, 0.7825], ["Hf", 0.1127, 0.2444, 0.8789], ["O", 0.4761, 0.6768, 0.8672], ["Ta", 0.0057, 0.6597, 0.9318], ["O", 0.6509, 0.2012, 0.9078], ["O", 0.412, 0.8075, 0.8178], ["O", 0.0443, 0.0892, 0.9128], ["Hf", 0.8488, 0.2921, 0.7613], ["O", 0.3407, 0.7608, 0.7078], ["O", 0.1828, 0.8711, 0.6594], ["O", 0.3709, 0.6758, 0.6557], ["O", 0.7478, 0.0121, 0.895], ["O", 0.8436, 0.192, 0.6594], ["Hf", 0.6743, 0.5938, 0.9313], ["O", 0.5209, 0.5149, 0.9632], ["O", 0.1532, 0.5492, 0.8348], ["Ta", 0.5657, 0.0061, 0.8105], ["O", 0.6847, 0.8355, 0.658], ["O", 0.242, 0.7341, 0.7586], ["O", 0.4872, 0.7342, 0.7554], ["O", 0.6475, 0.2917, 0.6588], ["Hf", 0.5838, 0.4051, 0.7829], ["Hf", 0.79, 0.2131, 0.8753], ["Hf", 0.8364, 0.7192, 0.8132], ["O", 0.2937, 0.6196, 0.9602], ["O", 0.9088, 0.3011, 0.8071], ["O", 0.9958, 0.9905, 0.9645], ["O", 0.9171, 0.8946, 0.8435], ["O", 0.8027, 0.8722, 0.7831], ["O", 0.012, 0.7069, 0.8341], ["O", 0.6908, 0.9377, 0.8303], ["Hf", 0.8332, 0.996, 0.9351], ["O", 0.6678, 0.296, 0.7648], ["Hf", 0.8953, 0.0802, 0.8052], ["O", 0.0038, 0.9839, 0.6577], ["Hf", 0.4953, 0.4838, 0.8623], ["O", 0.9482, 0.7452, 0.7753], ["O", 0.2075, 0.9075, 0.728], ["Hf", 0.5163, 0.7665, 0.6889], ["O", 0.0036, 0.492, 0.6573], ["O", 0.8263, 0.1414, 0.9625], ["O", 0.2641, 0.4325, 0.9038], ["O", 0.14, 0.3483, 0.712], ["Hf", 0.1621, 0.0152, 0.9342], ["Hf", 0.0377, 0.6924, 0.7443], ["O", 0.6182, 0.6134, 0.7977], ["O", 0.5323, 0.9973, 0.6565], ["Ta", 0.3912, 0.9174, 0.7361], ["O", 0.8462, 0.6652, 0.9635], ["O", 0.1545, 0.3431, 0.6569], ["O", 0.7569, 0.787, 0.9105], ["O", 0.148, 0.3273, 0.963], ["O", 0.7022, 0.7827, 0.7145], ["O", 0.6134, 0.5298, 0.7463], ["O", 0.496, 0.339, 0.8308], ["O", 0.6866, 0.8362, 0.9627], ["O", 0.2813, 0.2183, 0.7163], ["O", 0.6227, 0.1379, 0.8418], ["Ta", 0.5143, 0.1697, 0.9361], ["Ta", 0.3199, 0.6997, 0.8511], ["O", 0.1757, 0.1019, 0.8625], ["O", 0.4481, 0.097, 0.7063], ["O", 0.1461, 0.8344, 0.9618], ["O", 0.2537, 0.4339, 0.7673], ["O", 0.6401, 0.3294, 0.9626], ["Hf", 0.3249, 0.3715, 0.6845], ["O", 0.9851, 0.308, 0.9063], ["O", 0.1258, 0.6075, 0.9112], ["O", 0.0142, 0.9768, 0.7111]]}, "definitions": "The barrier for holes is the channel's valence edge less the insulator's, and that for electrons is the insulator's conduction edge less the channel's. By our own rule, the glass's valence edge passes over one filled level for every 20 anions, which in oxides usually puts it 0.2 to 0.7 eV under the highest, and with nitrogen can put it further. Its conduction edge passes over up to as many empty levels that are spread over fewer than ten atoms.", "run_times": ["r²SCAN and HSE06 on the channel's crystal (8 atoms): 8 s on 16 vCPUs (Intel Xeon).", "melt, quench and vibrations of the glass with PET-MAD, 6 runs (96 atoms): 2,324 to 2,488 s each on 4 vCPUs (AMD EPYC).", "r²SCAN relaxation of the glass in the DFT code, 6 runs (96 atoms): 133 to 468 s each on 16 vCPUs (AMD EPYC, Intel Xeon).", "levels of the glass in the DFT code, once with HSE06 and twice with dielectric-dependent PBE0, 6 runs (96 atoms): 323 to 641 s each on 16 vCPUs (AMD EPYC, Intel Xeon).", "melt and quench of the insulator on the channel with PET-MAD, 10 runs (276 atoms): 741 to 1,582 s each on 16 vCPUs (AMD EPYC, Intel Xeon).", "r²SCAN relaxation of the stack in the DFT code, 10 runs (372 atoms): 220 to 579 s each on 16 vCPUs (AMD EPYC, Intel Xeon)."]}